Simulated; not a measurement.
{"formula": "Ba3BiN", "space_group": "P6_3/mmc", "property": "quasiparticle band gap", "method": {"name": "G₀W₀ from r²SCAN, without phonons or spin–orbit coupling, but for the values that name the coupling", "program": "dft", "known_error": "In our tests on nine simple compounds of Tl, Pb or Bi, G₀W₀ from r²SCAN was 0.3 eV too wide on average with spin–orbit coupling."}, "notes": ["For the gap with spin–orbit coupling, each band edge is moved as the coupling moves it in r²SCAN.", "The DFT code gives the quasiparticle levels, and our own scripts extrapolate them in plane waves and k-points and interpolate them onto a denser mesh of k-points."], "caution": "The crystal's structure or ground state is in some doubt; see the notes after the results.", "structure": {"cell": {"a": 7.616, "c": 6.668}, "sites": [["Ba", "6h", 0.8413, 0.6826, 0.25], ["Bi", "2c", "1/3", "2/3", 0.25], ["N", "2a", 0, 0, 0]], "relaxed_in": "r²SCAN+rVV10", "starting_structure": "a calculated one from the Materials Project"}, "values": {"band_gap_eV": 1.42, "gap_type": "direct", "valence_top_at": "Γ", "conduction_bottom_at": "Γ", "least_direct_gap_eV": 1.42, "numerical_error_eV": 0.08, "quasiparticle_weight_at_valence_top": 0.74, "quasiparticle_weight_at_conduction_bottom": 0.77, "gap_between_the_same_states_in_r²SCAN_eV": 1.09, "gap_between_the_same_states_with_bare_exchange_eV": 6.6, "band_gap_with_spin_orbit_eV": 1.09, "least_direct_gap_with_spin_orbit_eV": 1.09}, "ground_state": {"method": "r²SCAN+rVV10", "program": "dft", "energy_above_hull_meV_per_atom": 0, "band_gap_eV": 1.06, "band_gap_with_spin_orbit_eV": 0.74, "magnetic_order": "none"}, "notes_on_the_results": {"notes": ["G₀W₀ starts from r²SCAN without rVV10, whose gap on this structure is 1.09 eV.", "On 64 k-points, with the screening and the empty bands cut off at 100 eV, G₀W₀'s gap is an unconverged 1.23 eV. Extrapolating the mesh, from 27 and 64 points, changes that by +0.02 eV. Extrapolating the basis, by runs with harder PAW files and cutoffs of up to 260 eV on a coarser mesh, and by a remainder that is fitted to higher cutoffs in small cells, changes it by +0.17 eV. The numerical error is about ±0.08 eV, mostly from the basis.", "The remaining notes are on the crystal's structure and ground state.", "Learned potentials relaxed some other structures of this formula and put them higher, and DFT didn't calculate them, so one may still be lower."]}, "run_times": {"this_property": ["G₀W₀@r²SCAN quasiparticle energies with their ground state, 4 runs (10 atoms): from 37 s (2 k-points, 811 bands, 100 eV screening cutoff) to 2.0 min (2 k-points, 1,670 bands, 165 eV screening cutoff) on 4 vCPUs (Intel Xeon), summing to 5.1 min.", "G₀W₀@r²SCAN quasiparticle energies with their ground state, 2 runs (10 atoms): 69 s (4×4×4 k-mesh, 811 bands, 100 eV screening cutoff) and 2.4 min (2 k-points, 3,247 bands, 260 eV screening cutoff) on 16 vCPUs (Intel Xeon).", "r²SCAN+rVV10 single point with band energies, 2 runs (10 atoms, 36 k-points): 11 s (bands at 1 k-point) and 16 s (bands at 13 k-points) on 4 vCPUs (Intel Xeon).", "r²SCAN single point, 2 runs (10 atoms): 8 s (36 k-points) and 10 s (150 k-points) on 4 vCPUs (AMD EPYC).", "r²SCAN single point with band energies, 2 runs (10 atoms, 36 k-points): 7 s (bands at 3 k-points) and 13 s (bands at 28 k-points) on 4 vCPUs (AMD EPYC).", "r²SCAN+SOC single point with band energies (10 atoms, 36 k-points, with a search for the band edges over many further k-points): 7 s on 16 vCPUs (AMD EPYC).", "r²SCAN single point with band energies (10 atoms, 36 k-points, bands at 1 k-point): 11 s on 4 vCPUs (Intel Xeon).", "Together these used 84 vCPU-minutes."]}}